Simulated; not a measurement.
{"formula": "Na3AsS3", "space_group": "P2_13", "property": "point defect", "of": {"defect": "Se on As's site"}, "method": {"name": "DD-RSH-CAM supercell at one k-point, with the atoms held where r²SCAN left them after a search in PBEsol, and corrected for its size", "program": "VASP 6.6.1, with our DFT code for the band gap and the permittivities, and pydefect 0.10.1 for the correction", "known_error": "Seventeen donors' levels were 0.19 eV from measured ones on average, but the six deeper than 0.1 eV were 0.4 off and the worst 1.7."}, "notes": ["Only the nearest neighbours are listed, so longer bonds may be left out.", "The remaining notes are on the crystal's structure and ground state.", "The gap in r²SCAN is typically 20 to 30% too narrow, by our tests."], "caution": "Some of these results are doubtful; see the notes after them.", "structure": {"cell": {"a": 8.533}, "sites": [["Na", "4a", 0.0814, 0.0814, 0.0814], ["Na", "4a", 0.3115, 0.3115, 0.3115], ["Na", "4a", 0.8183, 0.8183, 0.8183], ["As", "4a", 0.5278, 0.5278, 0.5278], ["S", "12b", 0.0016, 0.2245, 0.3948]], "relaxed_in": "r²SCAN", "starting_structure": "a measured one from the Crystallography Open Database"}, "values": {"host_band_gap_eV": 4.34, "stable_charges": null, "transition_levels": [{"charges": "+1/-1", "above_valence_band_eV": 2.21, "below_conduction_band_eV": 2.13}, {"charges": "-1/-3", "above_valence_band_eV": null, "below_conduction_band_eV": null}]}, "ground_state": {"method": "r²SCAN", "program": "our DFT code", "energy_above_hull_meV_per_atom": 0, "magnetic_order": "none"}, "notes_on_the_results": {"notes": ["Charges from +1 to −3 were calculated, in a supercell of 56 atoms whose images lie 12.1 Å apart. There, at one mean-value k-point, away from Γ, VASP relaxed 14 defect structures with PBEsol, and then, with r²SCAN, the best at each charge that the defect held. A relaxation stops, often at its first step in the second functional, once it is predicted to gain under 4 meV more in the first or 8 meV in the second, and that gain is counted. One that runs out of steps may have up to 50 meV left. The size correction (after Kumagai and Oba) uses a static permittivity of 9.9.", "VASP then ran DD-RSH-CAM on six of the defect's structures and on the perfect cell, with the atoms held. Those are the states that were stable in r²SCAN or might become so, and the hybrid hasn't tested any other charge. The valence-band top is the perfect cell's highest level, moved by r²SCAN's step from its k-point to the true top, and the gap of 4.3 eV is DD-RSH-CAM's by our DFT code. DD-RSH-CAM's share of exact exchange falls from 100% at short range to 24% at long range, which is the inverse of the crystal's electronic permittivity, and is half way between at 0.4 Å.", "The study in r²SCAN has these doubts. At a charge of −3, but for the move of the conduction-band bottom to HSE06's, electrons are bound hardly more deeply than in the perfect crystal, if at all, and may lie on the host. So that charge isn't counted. By this method a hole also traps itself in the perfect crystal, by 0.67 eV, so no more than the rest of its depth binds it to the defect. Whether a charge more negative than −1 is stable isn't known, since that turns on an energy that this method can't give. The hybrid ran only on its structures, so a level beside a charge of −3 isn't settled here either.", "As the Fermi level rises through the gap, the defect's charge seems to go from +1 to −1, then −3. (+1/−1) lies 2.21 eV above the valence-band top and 2.13 eV below the conduction-band bottom. It takes more than one electron at once (negative U), and there the charge 0 lies 0.23 eV higher. (−1/−3) isn't settled, and came out 3.35 eV above the valence-band top and 0.99 eV below the conduction-band bottom. It takes more than one electron at once (negative U), and there the charge −2 lies 0.26 eV higher.", "Counting from the valence-band top, the study from r²SCAN's energies, in HSE06's gap of 3.4 eV, has (+1/0) unsettled at 1.36 eV; (0/−1) at 1.84 eV; (−1/−3) at 2.74 eV. That puts (0/−1) 1.59 eV and (−1/−3) 0.69 eV below HSE06's conduction-band bottom. That study's energy at a charge of 0 isn't plain r²SCAN's, whose self-interaction tends to spread a carrier. The trapped hole's energy is taken from its orbital, as calculated in the same structure without that carrier. Not all of that study's levels are settled.", "At a charge of +1, it has 3 S at 2.20 Å, where As had 3 S at 2.26 Å. At a charge of −1, it has 2 S at 2.24 Å, where As had 3 S at 2.26 Å (of which 1 S is now 3.69 Å away), and lies 0.9 Å off the site, and one Na atom has moved 0.8 Å towards the defect's site. At a charge of −3, it has 1 S at 2.29 Å and 1 Na at 2.79 Å, where As had 3 S at 2.26 Å (of which 2 S are now 3.01 to 3.70 Å away), and lies 1.1 Å off the site, and one Na atom has moved 1.3 Å towards the defect's site.", "At a charge of −3, DD-RSH-CAM leaves a force of 1.0 eV/Å, net of any in the perfect cell, on an atom, so that state might gain up to some tenths of an eV by relaxing. With self-interaction taken out, the study in r²SCAN traps a hole 1.84 eV from the valence-band top, at a charge of 0. Methods can differ by half an eV or more on such a carrier, even on one structure.", "The remaining notes are on the crystal's structure and ground state.", "Learned potentials relaxed some other structures of this formula and put them higher, and DFT didn't calculate them, so one may still be lower."]}, "run_times": {"this_property": ["Our DFT code, r²SCAN DFPT permittivity and Born charges with their ground state (28 atoms, 32 k-points, further k-points of its own for the field's response): 18 s on 16 vCPUs (AMD EPYC).", "Our DFT code, RPA@r²SCAN dielectric matrix at one q-point with its ground state (28 atoms, 1 k-point, 2,592 empty bands, 100 eV screening cutoff): 1.8 min on 16 vCPUs (Intel Xeon).", "Our DFT code, DD-RSH-CAM single point (28 atoms, 3×3×3 k-mesh): 2.2 min on 16 vCPUs (Intel Xeon).", "Our DFT code, DD-RSH-CAM's screened stand-in single point with band energies (28 atoms, 3×3×3 k-mesh, bands at 2 k-points): 5.5 min on 16 vCPUs (Intel Xeon).", "Our DFT code, r²SCAN single point (28 atoms, 3×3×3 k-mesh): 9 s on 4 vCPUs (Intel Xeon 6975P-C).", "Our DFT code, HSE06 single point with band energies (28 atoms, 3×3×3 k-mesh, bands at 2 k-points): 3.1 min on 16 vCPUs (Intel Xeon).", "Our DFT code, r²SCAN single point with band energies (28 atoms, 32 k-points, bands at 4 k-points): 14 s on 4 vCPUs (AMD EPYC).", "Our DFT code, r²SCAN DFPT Γ-point phonons, permittivity and Born charges with their ground state (28 atoms, 32 k-points, further k-points of its own for the field's response): 88 s on 16 vCPUs (AMD EPYC).", "pydefect, finite-size charge corrections, 27 runs: 2 to 4 s each on 4 vCPUs, summing to 85 s.", "Its runs, timed or not, include those on the perfect crystal, and the semilocal search for the defect's structures."]}}